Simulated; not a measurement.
{"formula": "RbGaTe2", "space_group": "I4/mcm", "property": "refractive index and optical absorption", "method": {"name": "r²SCAN+rVV10 by independent particles, moved to HSE06's gap, without excitons, local fields, phonons or spin–orbit coupling", "program": "dft", "known_error": "In our tests on 54 crystals with direct gaps over 1.2 eV, it missed the refractive index measured below the gap by 3% on average, while Abbe numbers were about a quarter too high, and absorption near the edge was often only half the measured."}, "notes": ["If p, d or f levels of Te form a band edge, spin–orbit coupling mixes them, which can brighten a weak or forbidden transition, though not one that parity forbids, and can shrink the spread between polarisations.", "The onsets share the error of HSE06's gap. In our tests on 150 semiconductors to which it gave 1 to 4 eV, HSE06 missed the measured gap by 0.3 eV on average, and was up to about 1 eV too narrow in ionic ones.", "Coordinates of k are in the reciprocal axes of the conventional cell.", "The remaining notes are on the crystal's structure and ground state.", "Without spin–orbit coupling, a narrow gap in r²SCAN+rVV10 of a compound of Sb, Te, Hg or Tl can be too wide as well as too narrow.", "With spin–orbit coupling a gap in r²SCAN+rVV10 is usually too narrow, so it needn't be nearer the real one than the gap without."], "caution": "Some of these results are doubtful; see the notes after them.", "structure": {"cell": {"a": 8.746, "c": 7.018}, "sites": [["Rb", "4a", 0, 0, 0.25], ["Ga", "4b", 0, 0.5, 0.25], ["Te", "8h", 0.161, 0.661, 0]], "relaxed_in": "r²SCAN+rVV10", "starting_structure": "a calculated one, made by putting other elements into a structure from the Materials Project or the Crystallography Open Database and relaxing it with the learned potential PET-OMat"}, "values": {"refractive_index_at_long_wavelengths": 2.55, "electronic_permittivity": 6.52, "refractive_index_at_589_nm": 2.84, "refractive_index_at_589_nm_by_polarisation": {"across c": 2.73, "along c": 3.07}, "birefringence_at_long_wavelengths": 0.279, "birefringence_at_589_nm": 0.34, "abbe_number": null, "onset_of_direct_absorption_at_1_per_μm_eV": 2.53, "onset_above_band_gap_eV": 0.99, "onset_of_direct_absorption_at_10_per_μm_eV": 2.83, "direct_absorption_at_589_nm_per_μm": 0.018, "efficiency_of_an_ideal_solar_cell_0.5_μm_thick_by_direct_absorption_percent": 7.1}, "ground_state": {"method": "r²SCAN+rVV10", "program": "dft", "energy_above_hull_meV_per_atom": 0, "magnetic_order": "none"}, "notes_on_the_results": {"notes": ["Every transition is moved up by 0.50 eV, which makes the least direct gap 1.88 eV, as in HSE06. The band gap in HSE06 is 1.54 eV, and without phonons nothing is absorbed between the two.", "The transition across r²SCAN+rVV10's least direct gap, at the zone-boundary point k = (1, 0, 0), is forbidden or nearly so: its Kane energy 2|p|²/m is under 0.01 eV. The first transition at that point whose mean Kane energy is 1 eV or more lies 1.45 eV higher.", "Direct absorption that is under 1 per μm, but can still matter in a thick piece, begins at the least direct gap of 1.88 eV.", "Some polarisation reaches 1 per μm at 2.52 eV, and at 2.64 eV all of them do, a spread of 0.12 eV. By axis, it is first reached at 2.52 eV across c and 2.64 eV along c.", "Up to 9 eV, the mean ε₂, smoothed by 0.1 eV, has peaks of 7.2 at 4.0 eV and 12 at 6.1 eV.", "Light of 589 nm lies above the direct gap, so the index there is the real part of a complex one, which we haven't tested and which can change fast with the wavelength. The mean index rises by 0.3887 from 656 to 486 nm, for an Abbe number of 4.7, which doesn't count, since the crystal absorbs at or near those wavelengths.", "Sunlight (AM1.5G) offers 27.5 mA/cm² above the band gap of 1.54 eV, of which a film 500 nm thick on a mirror, with no reflection at its front, absorbs 6.4 by direct transitions. With only the radiative loss of a perfect absorber with that gap, a film's efficiency would be 7.1%. With so indirect a gap a real film also absorbs with a phonon's help, as silicon does, and could be far more efficient.", "Spin–orbit coupling, which is left out, narrows the band gap by 0.27 eV, but hardly changes the least direct one."]}, "run_times": {"this_property": ["HSE06 single point with band energies (8 atoms, 4×4×4 k-mesh, bands at 1 k-point): 11 s on 16 vCPUs (AMD EPYC).", "r²SCAN+rVV10 single point with independent-particle optics (8 atoms, 4×4×4 k-mesh, 101 bands, k·p interpolation between the k-points): 51 s on 4 vCPUs (AMD EPYC).", "r²SCAN+rVV10 single point with independent-particle optics (8 atoms, 4×4×4 k-mesh, 1 k-point for the optics, 14 empty bands): 11 s on 4 vCPUs (AMD EPYC).", "Together these used 7.1 vCPU-minutes."]}}